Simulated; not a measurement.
{"formula": "TlSbBr4", "space_group": "C2/c", "property": "relaxed structure and formation energy", "method": {"name": "r²SCAN+rVV10", "program": "our DFT code"}, "notes": ["The values with spin–orbit coupling rest on a further run, with no atom moved. All the others leave it out. In our tests on six compounds, our DFT code and VASP differed by 0.01 eV per atom on average in the coupling's effect on the formation energy.", "The hull is built from a list of measured and predicted phases of these elements, in the same method. Most of those were relaxed by a learned potential and then loosely by DFT, which in a few left the potential's cell as it was.", "Without spin–orbit coupling, which lowers free atoms of Tl, Pb, Bi and Po, the cohesive energy is too high.", "A label such as Br1 counts that element's sites, in the structure's order.", "The formation energy is relative to hcp Tl, rhombohedral Sb and solid Br₂.", "Without spin–orbit coupling, the gap in r²SCAN+rVV10 of a halide of Tl or Pb is typically about 10% too narrow."], "caution": "Some of these results are doubtful; see the notes after them.", "structure": {"cell": {"a": 9.394, "b": 14.56, "c": 6.664, "beta": 117.62}, "sites": [["Tl", "4e", 0, 0.1131, 0.25], ["Sb", "4e", 0, 0.4352, 0.25], ["Br", "8f", 0.2793, 0.4272, 0.1964], ["Br", "8f", 0.1115, 0.318, 0.5721]], "relaxed_in": "r²SCAN+rVV10", "before_relaxation": {"source": "a calculated one from the Alexandria database", "space_group": "C2/c", "cell": {"a": 9.547, "b": 17.613, "c": 7.359, "beta": 120.58}, "sites": [["Tl", "4e", 0, 0.1723, 0.25], ["Sb", "4e", 0, 0.4345, 0.25], ["Br", "8f", 0.196, 0.3286, 0.2299], ["Br", "8f", 0.2001, 0.4419, 0.6971]]}}, "values": {"formation_energy_eV_per_atom": -0.752, "energy_above_hull_meV_per_atom": 26, "cohesive_energy_eV_per_atom": 2.6, "band_gap_eV": 2.45, "gap_is_direct": false, "least_direct_gap_eV": 2.49, "density_g_per_cm3": 5.31, "volume_Å3_per_atom": 33.65, "magnetic_order": "none", "formation_energy_with_spin_orbit_eV_per_atom": -0.716, "band_gap_with_spin_orbit_eV": 2.36, "least_direct_gap_with_spin_orbit_eV": 2.38, "dimensions_of_bonding": 3, "is_polar": false, "nearest_neighbours_Å": {"Sb–Br": 2.56, "Tl–Br": 3.33}, "neighbours": {"Tl": "8 Br at 3.33 to 3.54 Å", "Sb": "4 Br (2 at 2.56 and 2 at 2.81 Å) [SbBr₄, with angles of 85, 92, 96 and 175°]", "Br1": "1 Sb at 2.81 Å and 2 Tl at 3.33 and 3.34 Å", "Br2": "1 Sb at 2.56 Å and 2 Tl at 3.42 and 3.54 Å"}, "shortest_distances_of_other_pairs_Å": {"Sb–Sb": 3.83}, "lowest_mixture_of_other_formulas": [{"formula": "Tl3Sb2Br9", "space_group": "P2_1/c", "share_of_atoms": 0.778, "formation_energy_eV_per_atom": -0.811, "structure_is_by_analogy": true}, {"formula": "SbBr3", "space_group": "Pnma", "share_of_atoms": 0.222, "formation_energy_eV_per_atom": -0.663, "structure_is_from": "the Materials Project"}], "energy_above_that_mixture_meV_per_atom": 26}, "notes_on_the_results": {"notes": ["DFT reaches this structure both by itself and after a learned potential has taken the relaxation's first steps. No distortion of lower symmetry was looked for, except any that an order of spins or orbitals brings, so the crystal may be unstable against one.", "The crystal's relaxation moved far from the starting structure.", "Through its 8 Br, Tl shares edges with 4 Tl and 3 Sb, and corners with 2 Sb. Through its 4 Br, Sb shares edges with 3 Tl, and corners with 2 Tl.", "No moments survive from a start with parallel spins.", "The band gap is indirect, from a point near k = (0.56, 0.07, −0.09) to a point near k = (0.42, 1, −0.21). The least direct gap lies at a point near k = (0.51, 0, 0.22). Here k is in the reciprocal axes of the conventional cell."], "on_the_method": {"known_error": "On compounds with a large volume per atom in our tests, it missed measured formation enthalpies by 0.06 eV per atom and volumes by 1.7% on average. Its competing phases and elements may have used any of our builds. Put on one zero, their energies agreed within 0.13 meV per atom in nine of ten, but about one magnetic run in fifty ended in another state."}}, "run_times": {"relaxation_and_ground_state": ["The learned potential PET-MAD, first guess at the structure, which DFT may not use (12 atoms): 16 s on 4 vCPUs (AMD EPYC).", "Our DFT code, r²SCAN+rVV10 single point, 2 runs (12 atoms): 5 s (16 k-points) and 18 s (24 k-points, spin-polarised) on 4 vCPUs.", "Our DFT code, r²SCAN+rVV10 single point (12 atoms, 3×3×3 k-mesh, spin-polarised): 12 s on 16 vCPUs (Intel Xeon).", "Our DFT code, r²SCAN+rVV10 relaxation, 3 runs (12 atoms): from 6 s (24 k-points, 2 steps) to 24 s (24 k-points, 13 steps) on 16 vCPUs (AMD EPYC), summing to 38 s.", "Our DFT code, r²SCAN+rVV10 relaxation, 3 runs (12 atoms): from 7 s (16 k-points, 2 steps) to 49 s (12 k-points, 14 steps) on 4 vCPUs, summing to 82 s.", "Our DFT code, r²SCAN+rVV10 single point with band energies, 3 runs (12 atoms, 24 k-points): from 7 s (bands at 44 k-points) to 8 s (bands at 85 k-points) on 16 vCPUs (AMD EPYC), summing to 23 s.", "Our DFT code, r²SCAN+rVV10 single point with band energies, 2 runs (12 atoms, 24 k-points, bands at 17 k-points): 9 to 10 s each on 4 vCPUs (AMD EPYC).", "Our DFT code, r²SCAN+rVV10+SOC single point with band energies (12 atoms, 16 k-points, bands at 13 k-points): 11 s on 16 vCPUs (AMD EPYC).", "Together these used 32 vCPU-minutes."]}}